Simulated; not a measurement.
{"formula": "Sr2Pt3ZnGe4", "space_group": "P-4m2", "property": "relaxed structure and formation energy", "method": {"name": "r²SCAN", "program": "our DFT code", "known_error": "On alloys and other crystals with few anions or none in our tests, it missed measured formation enthalpies by 0.05 eV per atom and volumes by 1.5% on average. Its competing phases and elements may have used any of our builds. Put on one zero, their energies agreed within 0.13 meV per atom in nine of ten, but about one magnetic run in fifty ended in another state."}, "notes": ["A learned potential took the relaxation's first steps, and DFT finished it. No distortion of lower symmetry was looked for, except any that an order of spins or orbitals brings, so the crystal may be unstable against one.", "The values with spin–orbit coupling rest on a further run, with no atom moved. All the others leave it out. In our tests on six compounds, our DFT code and VASP differed by 0.01 eV per atom on average in the coupling's effect on the formation energy.", "The hull is built from a list of measured and predicted phases of these elements, in the same method. Most of those were relaxed by a learned potential and then loosely by DFT, which in a few left the potential's cell as it was.", "In our tests the cohesive energies of 22 transition metals missed by 0.4 eV per atom on average, and a compound carries its elements' errors in proportion.", "The states at the Fermi level are averaged over about 0.1 eV.", "A label such as Pt1 counts that element's sites, in the structure's order.", "The formation energy is relative to fcc Sr (ferromagnetic in r²SCAN, unlike the real metal; the moments lower that metal by about 8 meV per Sr atom), fcc Pt, hcp Zn and diamond Ge.", "Our list of phases has no other structure of this formula, so none was compared."], "values": {"formation_energy_eV_per_atom": -0.756, "energy_above_hull_meV_per_atom": 11, "cohesive_energy_eV_per_atom": 4.52, "band_gap_eV": 0.0, "states_at_fermi_level_per_eV_per_atom": 0.39, "unenhanced_sommerfeld_coefficient_mJ_per_K2_per_mol_of_atoms": 0.91, "density_g_per_cm3": 9.39, "volume_Å3_per_atom": 19.73, "magnetic_order": "none", "formation_energy_with_spin_orbit_eV_per_atom": -0.741, "band_gap_with_spin_orbit_eV": 0.0, "states_at_fermi_level_with_spin_orbit_per_eV_per_atom": 0.39, "dimensions_of_bonding": 3, "is_polar": false, "nearest_neighbours_Å": {"Pt–Ge": 2.52, "Zn–Ge": 2.58, "Sr–Ge": 3.33}, "neighbours": {"Sr": "8 Ge (4 at 3.33 and 4 at 3.37 Å), 6 Pt (4 at 3.37 and 2 at 3.38 Å) and 2 Zn at 3.38 Å [1 more Ge at 3.93 Å]", "Pt1": "4 Ge at 2.58 Å, 4 Zn at 3.10 Å and 4 Sr at 3.38 Å", "Pt2": "5 Ge at 2.52 Å and 4 Sr at 3.37 Å", "Zn": "4 Ge at 2.58 Å, 4 Pt at 3.10 Å and 4 Sr at 3.38 Å", "Ge1 and Ge2": "4 Pt at 2.52 Å, 4 Ge at 3.10 Å and 4 Sr at 3.37 Å", "Ge3": "3 Pt (1 at 2.52 and 2 at 2.58 Å), 2 Zn at 2.58 Å and 4 Sr at 3.33 Å [1 more Sr at 3.93 Å]"}, "shortest_distances_of_other_pairs_Å": {"Pt–Pt": 3.97}, "lowest_mixture_of_other_formulas": [{"formula": "SrPtGe2", "space_group": "Cmcm", "share_of_atoms": 0.533, "formation_energy_eV_per_atom": -0.79, "structure_is_by_analogy": true}, {"formula": "SrPt2Ge2", "space_group": "P2_1/c", "share_of_atoms": 0.333, "formation_energy_eV_per_atom": -0.858, "structure_is_by_analogy": true}, {"formula": "PtZn3", "space_group": "I4/mmm", "share_of_atoms": 0.133, "formation_energy_eV_per_atom": -0.441, "structure_is_from": "the Materials Project"}], "energy_above_that_mixture_meV_per_atom": 11}, "structure": {"cell": {"a": 4.39, "c": 10.24}, "sites": [["Sr", "2g", 0, 0.5, 0.2504], ["Pt", "1a", 0, 0, 0], ["Pt", "2g", 0, 0.5, 0.6205], ["Zn", "1b", 0.5, 0.5, 0], ["Ge", "1c", 0.5, 0.5, 0.5], ["Ge", "1d", 0, 0, 0.5], ["Ge", "2g", 0, 0.5, 0.8669]], "relaxed_in": "r²SCAN", "before_relaxation": {"source": "a calculated one from the Alexandria database", "space_group": "P-4m2", "cell": {"a": 4.421, "c": 10.363}, "sites": [["Sr", "2g", 0, 0.5, 0.2501], ["Pt", "1a", 0, 0, 0], ["Pt", "2g", 0, 0.5, 0.6217], ["Zn", "1b", 0.5, 0.5, 0], ["Ge", "1c", 0.5, 0.5, 0.5], ["Ge", "1d", 0, 0, 0.5], ["Ge", "2g", 0, 0.5, 0.8662]]}}, "notes_on_the_results": {"notes": ["No lower state came from starting with parallel spins."]}, "run_times": {"relaxation_and_ground_state": ["The learned potential PET-MAD, first guess at the structure, which DFT may not use (10 atoms): 16 s on 4 vCPUs (AMD EPYC).", "Our DFT code, r²SCAN single point, 5 runs (10 atoms): from 15 s (192 k-points, light settings) to 34 s (192 k-points, spin-polarised, light settings) on 4 vCPUs (AMD EPYC), summing to 2.3 min.", "Our DFT code, r²SCAN relaxation (10 atoms, 196 k-points, 4 steps): 12 s on 16 vCPUs (AMD EPYC).", "Our DFT code, r²SCAN single point with band energies (10 atoms, 256 k-points, bands at 115 k-points): 13 s on 16 vCPUs (AMD EPYC).", "Our DFT code, r²SCAN single point with density of states (10 atoms, 147 k-points, 1,176-point k-mesh for the density of states): 18 s on 16 vCPUs (AMD EPYC).", "Our DFT code, r²SCAN+SOC single point with density of states (10 atoms, 147 k-points, 1,176-point k-mesh for the density of states): 47 s on 16 vCPUs (AMD EPYC).", "Together these used 34 vCPU-minutes."]}}